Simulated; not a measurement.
{"formula": "Ni2Pd2Cu", "space_group": "Cmmm", "property": "magnetic ground state among collinear orders", "method": {"name": "r²SCAN", "program": "dft", "known_error": "On metals of V to Ni other than oxides and halides in our tests, it told rightly whether a magnet has a net moment or is an antiferromagnet in 82 of 96, made strong magnets' net moments 14% too large on average, and gave moments to 13 of 22 that have no magnetic order. Its competing phases and elements may have used any of our builds. Put on one zero, their energies agreed within 0.13 meV per atom in nine of ten, but about one magnetic run in fifty ended in another state."}, "notes": ["The moments are spins alone, and a site's is that within a sphere whose radius is about 0.4 of its atom's shortest bond.", "Moments that are too large can reverse the polarisation's sign, as they do in iron.", "In our tests r²SCAN made most magnetic metals' net moments too large, a few by over half. A weak moment can be several times too large, and even a large one may not be real."], "caution": "Some of these results are doubtful; see the notes after them.", "structure": {"cell": {"a": 3.938, "b": 12.302, "c": 2.622}, "sites": [["Ni", "4i", 0, 0.2, 0], ["Pd", "4j", 0, 0.39, 0.5], ["Cu", "2a", 0, 0, 0]], "relaxed_in": "r²SCAN", "starting_structure": "a calculated one from the Alexandria database"}, "values": {"magnetic_order": "ferromagnetic", "kind_of_order_is_decided_in_this_method": true, "net_moment_μB_per_formula_unit": 1.94, "magnetisation_T": 0.36, "site_moments_μB": {"Ni": 0.86, "Pd": 0.19}, "spin_polarisation_at_fermi_level_percent": -72, "list_of_orders": [{"order": "parallel spins", "energy_meV_per_magnetic_atom": 0}, {"order": "spins opposed in none of the Ni–Ni pairs at 2.32 Å, none at 2.62 Å and all at 4.92 Å", "energy_meV_per_magnetic_atom": 14.6}, {"order": "spins opposed in none of the Ni–Ni pairs at 2.32 Å, half at 2.62 Å and none at 4.92 Å", "energy_meV_per_magnetic_atom": 28}, {"order": "spins opposed in half of the Ni–Ni pairs at 2.32 Å, none at 2.62 Å and none at 4.92 Å", "energy_meV_per_magnetic_atom": 43}, {"order": "spins opposed in all of the Ni–Ni pairs at 2.32 Å, none at 2.62 Å and none at 4.92 Å (0.4 μB on Ni)", "energy_meV_per_magnetic_atom": 122}]}, "ground_state": {"method": "r²SCAN", "program": "dft", "energy_above_hull_meV_per_atom": 114}, "notes_on_the_results": {"notes": ["By their coarse meshes of k-points, the list's energies can be several meV off.", "The polarisation is averaged over about 0.1 eV, and is negative since it favours the minority spin.", "This is the lowest state found from 14 collinear starts. The list's distances and energies, per Ni, are from rougher runs with fewer k-points, on the structure relaxed from parallel spins. With the two compared states relaxed and with the full k-points, the best other state lies 14.0 meV per Ni higher. The list leaves out further states, from +48 up."]}}